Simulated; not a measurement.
{"formula": "Cu2ZrSb2O4Se2", "space_group": "I4/mmm", "property": "phonon spectrum", "method": {"name": "harmonic phonons by finite displacements in r²SCAN", "program": "Our DFT code for the forces and phonopy 4.13 for the interpolation, with our own scripts for the force constants and sums", "known_error": "In our tests of r²SCAN, 11 of 136 crystals with a measured structure had an imaginary mode, and in 7 crystals whose lowest mode was at 20i to 73i cm⁻¹, VASP's lay within 9 cm⁻¹ of it."}, "notes": ["The force constants are from frozen waves at 4 distinct wavevectors, on a superlattice that is at least 7 Å across.", "The electrons are smeared by 0.15 eV, which weakens any anomaly that comes from the Fermi surface.", "The zone's boundary is listed only where a wave doubles the cell.", "In a metal an imaginary mode can depend on the functional: in our test on a compound without moments, one of about 70i cm⁻¹ in r²SCAN was a real 75 in PBEsol.", "The k-points can move a metal's low modes far: in our tests a denser mesh raised one by half in one metal, and made a large imaginary one real in another.", "The dispersion's lines are in the reciprocal axes of the conventional cell, and run from Γ up to the wave that doubles the primitive cell. A point with * is interpolated, which is least sure for the lowest branches, and can make a real mode imaginary. On a superlattice under 10 Å across, a low mode with * can be off by half or more, as one was in our test of HfVGe.", "A negative frequency is an imaginary one.", "Wavevectors q are in the reciprocal axes of the conventional cell.", "The values leave out spin–orbit coupling.", "The remaining notes are on the crystal's structure and ground state.", "r²SCAN puts Cu's and Ag's filled d levels too high, so such a compound's gap is typically 0.8 to 1.5 eV too narrow, and can close."], "caution": "Some of these results are doubtful; see the notes after them.", "structure": {"cell": {"a": 3.713, "c": 23.578}, "sites": [["Cu", "4d", 0, 0.5, 0.25], ["Zr", "2a", 0, 0, 0], ["Sb", "4e", 0, 0, 0.3941], ["O", "8g", 0, 0.5, 0.0534], ["Se", "4e", 0, 0, 0.1795]], "relaxed_in": "r²SCAN", "starting_structure": "a calculated one from the Alexandria database"}, "values": {"has_imaginary_modes": true, "most_imaginary_frequency_cm-1": -137, "most_imaginary_at": "q = (1/2, 1/2, 0)", "highest_frequency_cm-1": 613, "optical_frequencies_at_gamma_cm-1": [-44, -44, -26, -26, 75, 75, 85, 89, 89, 116, 118, 118, 154, 154, 162, 165, 190, 202, 202, 209, 209, 221, 270, 369, 474, 477, 477, 493, 493, 580], "frequencies_at_zone_boundary_cm-1": {"q = (1/2, 1/2, 0)": [-137, 37, 69, 76, 76, 78, 80, 82, 82, 85, 109, 110, 118, 147, 154, 155, 160, 164, 172, 173, 191, 191, 259, 260, 268, 268, 290, 447, 447, 458, 502, 504, 613], "q = (0, 0, 1)": [-67, -67, -17, -17, 41, 41, 60, 71, 73, 73, 97, 97, 108, 108, 115, 160, 160, 179, 179, 200, 200, 201, 211, 211, 223, 274, 474, 477, 477, 492, 492, 508, 579], "q = (1/2, 0, 1/2)": [-32, 11, 59, 71, 81, 86, 86, 92, 100, 107, 107, 115, 138, 139, 139, 155, 171, 175, 180, 181, 218, 226, 297, 316, 377, 378, 391, 403, 406, 447, 468, 488, 558]}, "dispersion_cm-1": {"(ζ, 0, 0)": {"ζ = 0": [-44, -44, -26, -26, 0, 0, 0, 75, 75, 85, 89, 89, 116, 118, 118, 154, 154, 162, 165, 190, 202, 202, 209, 209, 221, 270, 369, 474, 477, 477, 493, 493, 580], "ζ = 1/2*": [-32, 11, 61, 69, 83, 86, 86, 86, 102, 107, 107, 115, 135, 139, 139, 157, 170, 175, 180, 182, 218, 226, 298, 316, 377, 378, 391, 403, 406, 448, 467, 489, 558], "ζ = 1": [-67, -67, -17, -17, 41, 41, 60, 71, 73, 73, 97, 97, 108, 108, 115, 160, 160, 179, 179, 200, 200, 201, 211, 211, 223, 274, 474, 477, 477, 492, 492, 508, 579]}, "(ζ, ζ, 0)": {"ζ = 0": [-44, -44, -26, -26, 0, 0, 0, 75, 75, 85, 89, 89, 116, 118, 118, 154, 154, 162, 165, 190, 202, 202, 209, 209, 221, 270, 369, 474, 477, 477, 493, 493, 580], "ζ = 1/4*": [-23, 36, 46, 69, 70, 87, 93, 98, 106, 111, 115, 125, 128, 143, 154, 157, 168, 172, 183, 184, 196, 211, 225, 254, 293, 361, 373, 385, 413, 474, 505, 514, 548], "ζ = 1/2": [-137, 37, 69, 76, 76, 78, 80, 82, 82, 85, 109, 110, 118, 147, 154, 155, 160, 164, 172, 173, 191, 191, 259, 260, 268, 268, 290, 447, 447, 458, 502, 504, 613]}, "(0, 0, ζ)": {"ζ = 0": [-44, -44, -26, -26, 0, 0, 0, 75, 75, 85, 89, 89, 116, 118, 118, 154, 154, 162, 165, 190, 202, 202, 209, 209, 221, 270, 369, 474, 477, 477, 493, 493, 580], "ζ = 1/2*": [-60, -60, -19, -19, 33, 33, 36, 73, 73, 86, 93, 93, 114, 114, 116, 157, 157, 166, 183, 190, 201, 201, 210, 210, 222, 272, 432, 474, 477, 477, 492, 492, 587], "ζ = 1": [-67, -67, -17, -17, 41, 41, 60, 71, 73, 73, 97, 97, 108, 108, 115, 160, 160, 179, 179, 200, 200, 201, 211, 211, 223, 274, 474, 477, 477, 492, 492, 508, 579]}}, "density_of_states": {"bin_width_cm-1": 40, "percent_of_modes": [3, 10, 20, 10, 15, 6, 5, 3, 3, 3, 3, 6, 6, 2, 1, 0], "percent_imaginary": 3.4}, "mean_frequency_cm-1": null, "zero_point_energy_meV_per_atom": null, "vibrational_entropy_J_per_K_mol_atoms": null, "isochoric_heat_capacity_J_per_K_mol_atoms": null}, "ground_state": {"method": "r²SCAN", "program": "our DFT code", "energy_above_hull_meV_per_atom": 101, "magnetic_order": "none"}, "notes_on_the_results": {"notes": ["The imaginary modes weren't calculated again with more k-points, although too few can make one where the bands are steep.", "There are imaginary modes at 4 of the 4 wavevectors that were calculated. The lowest calculated mode is 137i cm⁻¹ at q = (1/2, 1/2, 0). It has 100% of its kinetic energy on O, and moves the atoms mostly perpendicular to c. O moves furthest. So the crystal, as calculated, would distort at 0 K, unless zero-point motion prevents it. Heat can make such a structure stable, which harmonic phonons can't show.", "The sums over the modes don't count as values, since they need every mode to be real. With every imaginary mode, which is 3.4% of all, taken as a real one of the same size, the sums over the zone give a mean frequency of 213 cm⁻¹, a zero-point energy of 39.7 meV per atom, and at 298 K an entropy of 32.7 and a heat capacity of 22.2 J/(K·mol of atoms). The lowest gap in the spectrum runs from 525 to 538 cm⁻¹.", "It's calculated as a metal, without LO–TO splitting, so if the real crystal has a gap, the top of each band of modes may be too low."]}, "run_times": {"this_property": ["Our DFT code, r²SCAN single point (11 atoms, 392 k-points): 27 s on 4 vCPUs (Intel Xeon).", "Our DFT code, r²SCAN single point, 32 runs: from 24 s (11 atoms, 392 k-points) to 99 s (22 atoms, 196 k-points) on 16 vCPUs, summing to 30 min.", "phonopy, phonon spectrum and thermal properties from given force constants (11 atoms): 2 s on 4 vCPUs (Intel Xeon).", "phonopy, phonon density of states from given force constants (11 atoms): 1 s on 4 vCPUs (Intel Xeon).", "phonopy, phonon dispersion from given force constants (11 atoms): 1 s on 4 vCPUs (Intel Xeon).", "Together these used 8.0 vCPU-hours."]}}